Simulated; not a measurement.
{"formula": "Ba2TcF8", "space_group": "C2/m", "property": "magnetic ground state among collinear orders", "method": {"name": "r²SCAN", "program": "dft", "known_error": "On insulators without a U in our tests, it told rightly whether a magnet has a net moment or is an antiferromagnet in 124 of 135, missed measured ordered moments by 0.4 μB on average, and gave an order to 9 of 22 that really have none. Its competing phases and elements may have used any of our builds. Put on one zero, their energies agreed within 0.13 meV per atom in nine of ten, but about one magnetic run in fifty ended in another state."}, "notes": ["The moments are spins alone, and a site's is that within a sphere whose radius is about 0.4 of its atom's shortest bond. That holds only a third to three quarters of a 4d or 5d ion's spin.", "A label such as F1 counts that element's sites, in the structure's order."], "caution": "Some of these results are doubtful; see the notes after them.", "values": {"magnetic_order": "ferromagnetic", "kind_of_order_is_decided_in_this_method": false, "net_moment_μB_per_formula_unit": 3.0, "magnetisation_T": 0.18, "site_moments_μB": {"Tc": 1.7, "F1": 0.08, "F3": 0.06}, "list_of_orders": [{"order": "spins opposed in all of the Tc–Tc pairs at 4.94 Å and all at 6.68 Å", "energy_meV_per_magnetic_atom": -0.3}, {"order": "spins opposed in all of the Tc–Tc pairs at 4.94 Å and half at 6.68 Å", "energy_meV_per_magnetic_atom": -0.2}, {"order": "spins opposed in all of the Tc–Tc pairs at 4.94 Å and none at 6.68 Å", "energy_meV_per_magnetic_atom": -0.1}, {"order": "spins opposed in none of the Tc–Tc pairs at 4.94 Å and all at 6.68 Å", "energy_meV_per_magnetic_atom": -0.1}, {"order": "parallel spins", "energy_meV_per_magnetic_atom": 0}]}, "structure": {"cell": {"a": 10.686, "b": 8.011, "c": 4.938, "beta": 109.44}, "sites": [["Ba", "4i", 0.3354, 0, 0.6398], ["Tc", "2a", 0, 0, 0], ["F", "4i", 0.1118, 0, 0.7657], ["F", "4i", 0.4108, 0, 0.1925], ["F", "8j", 0.1179, 0.1689, 0.2412]], "relaxed_in": "r²SCAN", "starting_structure": "a calculated one from the Alexandria database"}, "ground_state": {"method": "r²SCAN", "program": "dft", "energy_above_hull_meV_per_atom": 44}, "notes_on_the_results": {"notes": ["By their coarse meshes of k-points, the list's energies can be several meV off.", "The lowest orders that were compared lie within 1 meV per magnetic atom of each other, so in this method the crystal would order only below about 10 K, if at all, unless other pairs of spins couple more strongly.", "The magnetic order is undecided, since the lowest states are too close to rank with confidence. One of them has opposed spins and no net moment, and the values are for another.", "No state is clearly lower than this one, of those found from seven collinear starts. The list's distances and energies, per Tc, are from rougher runs with fewer k-points, on the structure relaxed from parallel spins. With the full k-points, and relaxed only where that promised a gain, the best other state lies 0.3 meV per Tc lower. That is so slight that parallel spins are shown by convention. In the rougher runs, an opposed order at −0.1 meV per Tc has a gap in r²SCAN that is 0.05 eV wider than parallel spins'. The list leaves out further states, from 0.0 up.", "Without a U, the gap in r²SCAN of a compound with moments on an open d shell can be several times too narrow."]}}